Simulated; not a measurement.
{"material": "amorphous Ge₃₄Ga₂₁Se₄₅", "family": "infrared chalcogenide glasses", "design": {"base": "Se", "second": "Ga", "second_percent": 21, "third": "Ge", "third_percent": 34, "fourth": null, "fourth_percent": 0}, "nominal_atomic_percent": {"Ga": 21.0, "Ge": 34.0, "Se": 45.0}, "method": "One cell of this glass, which learned potentials quenched from the melt and DFT then relaxed. One cell's values scatter about the glass's. The melts were cooled under a load, which was chosen to bring six trial glasses near their measured densities. So fast a quench leaves more disorder than a real glass has, and the composition may really crystallise or unmix. VASP then calculated the cells in r²SCAN+rVV10 at one k-point, without spin. A cell counts as relaxed if no force is over 0.15 eV/Å. A learned potential proposes how the ions follow a strain or a field, and directions in which it slides are pinned. That can leave one cell's modulus a fifth too high. The moduli are Voigt's averages, an upper bound. Neighbours are counted within 0.4 Å of the sum of their covalent radii but not across four-membered rings, and their means are over the atoms. The mean bond length averages each kind of bond's median. The formation energy is from the elements' crystals and molecules, whose runs had their own cutoff and k-meshes, with no correction. The electrons' responses are plain r²SCAN's. The spectrum is of independent electrons on a finer mesh, with the empty bands raised by HSE06's shift. Tauc's line is fitted where α is 100,000 to 400,000 per cm. The index is at 1550 nm, from that spectrum alone. The index leaves out the defects' absorption, below the Tauc gap or under 0.25 eV in r²SCAN. A nearly gapless cell's index can be a fifth from the others'.", "check_against_measurements": {"summary": "Against measurements on chalcogenide films and glasses, this method's mean error, and its root-mean-square error in a change, were: density 3% low and 4% (32 cases, and 1 with no value); Young's modulus 14% low and 20% (32 cases); index 7% high and 11% (18 cases); dielectric constant κ 4% high and 24% (8 cases, and 2 with no value); Tauc gap 22% low and 29% (27 cases). Over amorphous materials of all sorts, they were 1% high and 2% for 50 bond lengths, and 1% high and 13% for 53 coordination numbers. Between like materials the Tauc gap did no better than predicting no change. There were too few cases to judge dielectric constant κ. No formation energy or thermal conductivity was compared.", "properties": {"density": {"bar": "met", "least_change_taken_as_resolved": "10%"}, "Young's modulus": {"bar": "missed, with an error in a change of 20%, against a bar of 13% and 44% for predicting no change", "least_change_taken_as_resolved": "22%"}, "refractive index": {"bar": "missed, with an error in a change of 11%, against a bar of 3.5% and 22% for predicting no change", "least_change_taken_as_resolved": "13%"}, "mean bond length": {"bar": "missed, with an error in a change of 2.7% among films, against a bar of 2% and 22% for predicting no change", "least_change_taken_as_resolved": "4%"}, "mean coordination number": {"bar": "missed, with an error in a change of 13% (15% among films), against a bar of 10% and 69% for predicting no change", "least_change_taken_as_resolved": "17%"}}, "failed": {"Tauc gap, between like materials": "an error in a change of 29%, against a bar of 9% and 24% for predicting no change"}}, "atoms_in_the_cell": {"Ga": 22, "Ge": 35, "Se": 46}, "density_g_per_cm3": 4.931, "youngs_modulus_gpa": 42.863, "mean_coordination": 3.34, "mean_bond_length_angstrom": 2.498, "formation_energy_ev_per_atom": -0.264, "bulk_modulus_gpa": 30.57, "shear_modulus_gpa": 16.924, "failures": [], "structure_from_the_learned_potential": {"cubic_cell_side_angstrom": 13.761, "positions_angstrom": {"Ga": [[1.852, 3.327, 2.842], [1.263, 13.328, 0.568], [5.738, 7.639, 7.904], [9.553, 10.608, 11.108], [12.78, 0.371, 2.653], [6.661, 12.57, 4.135], [3.319, 10.47, 12.299], [2.646, 9.625, 1.578], [11.921, 4.606, 4.207], [6.722, 5.768, 1.365], [2.121, 11.678, 8.872], [10.605, 7.467, 2.483], [7.493, 6.007, 7.535], [2.375, 6.586, 9.715], [5.734, 6.424, 11.594], [4.379, 13.502, 11.232], [5.564, 3.61, 9.461], [0.884, 4.526, 7.142], [3.08, 7.177, 4.073], [5.23, 3.05, 12.819], [9.907, 1.745, 4.696], [3.245, 11.167, 4.94]], "Ge": [[7.306, 12.01, 8.629], [12.474, 13.234, 11.697], [0.457, 7.64, 11.027], [13.707, 10.098, 6.708], [0.168, 3.676, 12.683], [3.227, 4.228, 9.932], [9.835, 6.946, 11.361], [1.009, 7.207, 13.543], [7.341, 8.511, 4.156], [11.817, 8.156, 10.218], [0.663, 13.588, 5.855], [5.103, 12.762, 7.363], [11.953, 4.302, 1.816], [4.323, 4.331, 6.025], [10.46, 0.283, 10.428], [12.168, 1.842, 12.672], [7.602, 9.509, 8.317], [9.744, 13.042, 2.195], [10.203, 5.242, 0.238], [10.964, 12.712, 13.678], [10.0, 11.963, 4.92], [10.5, 3.487, 8.983], [9.871, 8.714, 7.231], [12.981, 3.929, 8.971], [2.507, 0.694, 12.515], [0.698, 6.765, 3.001], [7.85, 10.101, 0.854], [11.612, 2.004, 1.335], [9.228, 5.656, 9.249], [4.223, 3.595, 3.585], [9.044, 12.908, 7.063], [0.523, 4.789, 1.249], [3.926, 6.779, 6.327], [1.754, 2.61, 11.123], [5.648, 1.86, 2.255]], "Se": [[3.642, 2.014, 0.53], [4.515, 7.891, 10.025], [0.119, 1.773, 9.557], [11.907, 0.08, 4.939], [3.387, 13.728, 9.004], [6.012, 1.609, 11.031], [9.302, 9.489, 2.89], [1.7, 6.875, 7.334], [10.12, 2.523, 11.386], [8.38, 12.732, 10.814], [13.001, 12.092, 1.265], [0.293, 3.713, 4.935], [8.081, 8.765, 10.652], [10.418, 0.936, 8.111], [9.376, 1.751, 2.309], [0.371, 8.838, 1.642], [7.385, 12.527, 1.781], [4.481, 5.751, 2.481], [3.926, 5.015, 12.37], [7.785, 0.666, 5.516], [6.892, 7.398, 13.444], [6.967, 3.429, 0.656], [3.72, 10.571, 7.302], [11.359, 10.035, 5.733], [4.335, 13.173, 4.198], [11.628, 7.192, 7.964], [3.382, 8.266, 13.454], [1.427, 10.47, 10.833], [5.374, 11.361, 11.524], [7.181, 10.649, 5.537], [10.271, 3.799, 5.787], [0.835, 11.339, 4.602], [4.072, 9.37, 3.476], [10.125, 10.396, 13.431], [3.153, 11.77, 0.702], [13.705, 12.316, 7.938], [12.931, 5.281, 11.099], [1.388, 0.809, 2.76], [8.922, 5.629, 2.473], [2.791, 3.052, 7.374], [8.86, 7.108, 5.642], [12.319, 7.062, 4.304], [6.441, 3.697, 7.136], [7.294, 4.763, 10.722], [11.507, 7.361, 0.306], [11.465, 10.496, 9.733]]}}, "structure_relaxed_by_dft": {"cubic_cell_side_angstrom": 13.744, "positions_angstrom": {"Ga": [[1.819, 3.311, 2.848], [1.248, 13.264, 0.571], [5.841, 7.565, 7.983], [9.562, 10.612, 11.031], [12.765, 0.365, 2.686], [6.645, 12.634, 4.022], [3.314, 10.4, 12.266], [2.624, 9.578, 1.557], [11.887, 4.632, 4.203], [6.703, 5.828, 1.423], [2.235, 11.72, 8.823], [10.656, 7.507, 2.445], [7.474, 5.789, 8.185], [2.374, 6.542, 9.699], [5.581, 6.422, 11.661], [4.441, 13.433, 11.317], [5.499, 3.499, 9.582], [0.89, 4.558, 7.143], [3.158, 7.228, 4.153], [5.173, 3.105, 12.901], [9.952, 1.683, 4.71], [3.247, 11.202, 4.899]], "Ge": [[7.247, 11.97, 8.653], [12.517, 13.227, 11.647], [0.341, 7.331, 11.022], [13.665, 10.147, 6.723], [0.135, 3.624, 12.656], [3.178, 4.17, 9.908], [9.741, 6.846, 11.225], [0.543, 7.183, 13.636], [7.482, 8.578, 3.94], [11.78, 8.17, 10.265], [0.691, 13.655, 5.811], [5.166, 12.882, 7.365], [11.947, 4.343, 1.819], [4.376, 4.29, 6.116], [10.469, 0.284, 10.431], [12.074, 1.81, 12.679], [7.593, 9.483, 8.305], [9.746, 12.968, 2.141], [10.18, 5.2, 0.216], [10.963, 12.761, 13.583], [9.715, 11.93, 4.913], [10.396, 3.342, 8.44], [9.763, 8.829, 7.071], [12.865, 3.818, 8.77], [2.52, 0.672, 12.526], [0.757, 6.751, 3.149], [7.914, 10.099, 0.826], [11.652, 2.026, 1.367], [9.797, 5.732, 8.952], [4.196, 3.572, 3.66], [8.972, 12.821, 7.1], [0.535, 4.822, 1.238], [4.056, 6.778, 6.359], [1.702, 2.568, 11.094], [5.655, 1.86, 2.305]], "Se": [[3.607, 1.997, 0.601], [4.447, 7.907, 10.05], [0.111, 1.737, 9.481], [11.904, 0.043, 4.935], [3.493, 0.021, 9.062], [6.035, 1.612, 11.178], [9.506, 9.621, 2.784], [1.754, 6.897, 7.315], [10.092, 2.494, 11.38], [8.346, 12.714, 10.775], [12.954, 12.089, 1.265], [0.281, 3.728, 4.913], [8.089, 8.761, 10.61], [10.745, 0.283, 8.067], [9.416, 1.75, 2.323], [0.352, 8.842, 1.889], [7.344, 12.557, 1.648], [4.448, 5.749, 2.523], [3.796, 4.988, 12.417], [7.775, 0.716, 5.453], [6.746, 7.454, 13.478], [6.944, 3.477, 0.722], [3.835, 10.647, 7.228], [11.311, 10.132, 5.672], [4.321, 13.23, 4.169], [11.491, 7.294, 7.901], [3.148, 8.218, 13.404], [1.486, 10.561, 10.752], [5.431, 11.286, 11.609], [7.189, 10.683, 5.367], [10.176, 3.817, 5.754], [0.835, 11.363, 4.588], [4.103, 9.398, 3.45], [10.134, 10.431, 13.342], [3.141, 11.732, 0.697], [0.052, 12.361, 7.911], [12.813, 5.11, 10.996], [1.396, 0.796, 2.756], [8.958, 5.681, 2.488], [2.761, 3.048, 7.39], [8.757, 7.238, 5.57], [12.242, 7.087, 4.334], [6.442, 3.526, 7.302], [7.173, 4.885, 10.67], [11.513, 7.375, 0.201], [11.559, 10.509, 9.757]]}}, "run_times": ["melt and quench on a learned NEP in LAMMPS, and an anneal on PET-MAD-S 1.6, 6 runs (97 to 103 atoms): 1,045 to 1,125 s each on 4 vCPUs (AMD EPYC).", "r²SCAN+rVV10 relaxation in VASP, 6 runs (97 to 103 atoms): 419 to 1,250 s each on 16 vCPUs (AMD EPYC, Intel Xeon).", "r²SCAN response to a field in VASP, 4 runs (97 to 103 atoms): 1,177 to 2,263 s each on 16 vCPUs (AMD EPYC, Intel Xeon).", "r²SCAN+rVV10 force constants in VASP, 4 runs (97 to 103 atoms): 550 to 824 s each on 16 vCPUs (AMD EPYC, Intel Xeon).", "r²SCAN+rVV10 elastic constants in VASP, 6 runs (97 to 103 atoms): 835 to 1,574 s each on 16 vCPUs (AMD EPYC, Intel Xeon).", "HSE06 levels in VASP, 4 runs (97 to 103 atoms): 171 to 206 s each on 16 vCPUs (AMD EPYC).", "r²SCAN optical spectrum in VASP, 4 runs (97 to 103 atoms): 464 to 637 s each on 16 vCPUs (AMD EPYC)."]}